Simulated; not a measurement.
{"series": "Protons in whole cells of amorphous In–Sn–Zn oxides with Sn:Zn = 1:1", "what_changes": "In's share of the cations, with the O that keeps every cation fully oxidised, and the cells' size and rate of cooling where the members' names differ in them. Size alone can do as much as a cation, since In-rich cells of 60 metal atoms quenched 2 to 3% denser than those of 72. Films of In, Ga and Zn alone, but for In₂O₃ in its smaller cells, were quenched by another version of the learned potential", "about": "These values are gathered from the members' own records, and the series may have further members that aren't given here. A pair of members is compared in the methods that have both. The methods disagree on it if two put it in opposite orders, each by more than any stated margin, and it's otherwise too close to tell if one is within that margin. Signs are counted likewise. A percentage is null where the mean size is within the margin. Agreement between methods doesn't show that they're right.", "quantities": [{"quantity": "the mean over cells of the level (+1/−1) between a cell's lowest forms, with H⁻ alone at −1, from the conduction edge, in eV", "methods_and_checks": ["Plane-wave PAW DFT, in periodic amorphous cells of 52 to 72 metal atoms that a learned potential quenched and r²SCAN relaxed. r²SCAN found the structures, and the hybrids are single points there. DD-PBE0 has 1/ε∞ of exact exchange, and HISS is a double range-separated hybrid. \"HSE06, relaxed\" is no single point, but has each structure converged again in HSE06. The hybrids ran only at each cell's weightiest sites and saddles, of which there are mostly 10 to 25. The film wasn't annealed about the proton. At −1, H may be H⁻ on metal, or a hydroxyl beside two electrons that metals trap, which in In–Ga–Zn oxides is usually the lower. The methods share their cells, so they can agree on a difference that is only the cells' scatter, and the margin is only about one standard error of a difference. A formation energy has the Fermi level at the same method's conduction edge, with the atoms at rest, counts O from ½O₂ and H from ½H₂, and has Kumagai and Oba's correction for a charge's images, as the mean over the cell's converged structures at that charge. The level is the Fermi level at which the lowest forms that were found at the two charges tie, wherever they lie in the cell. It's counted from that edge, so one in the gap is negative. Nothing that this method gives for defects in this film has been checked against measurements. Against six measured amorphous oxides with Sn or Mg, HSE06's gaps were on average 31% too narrow, and HISS's and DD-PBE0's 12 and 15% off (root mean squares). What follows is of the same method in oxides of In, Ga and Zn alone. We found no measured thermodynamic level or formation energy of this defect in an amorphous film, so those and their trends with composition are unchecked. r²SCAN and HSE06 make H a shallow donor in crystalline ZnO, In₂O₃ and β-Ga₂O₃, as H or muonium is observed to be, while DD-PBE0 and HISS put its (+1/−1) level 0.3 eV under β-Ga₂O₃'s conduction edge. In dense amorphous InGaZnO₄ each method makes the lowest H⁺ stabler than the lowest H⁻ up to the conduction edge, in all eight cells, and in HSE06 no neutral atom was stable at any of 58 sites, as measured carriers and muons imply. A hydroxyl beside two trapped electrons, which was searched after that check, is stabler than the cell's lowest H⁺ at the edge in one of them in DD-PBE0 and HISS, and in none in r²SCAN or HSE06. With no bar set, H⁻'s filled level there (at the 50 or so sites where it stood out from the valence band) was on average 27% shallower in HSE06 than a measured state that grows with H but may be OH's, and 3 to 6% deeper in HISS and DD-PBE0. Five of hydrogen's harmonic wavenumbers in crystalline ZnO and In₂O₃ were 5.3% from measured ones in r²SCAN (root mean square, with the stretches' anharmonicity taken out), which just misses our bar of 5%. HSE06's gap of amorphous InGaZnO₄ is 21% under measured ones, and DD-PBE0's and HISS's are 8 to 9% over."], "members": [{"member": "Sn:Zn = 1:1, in cells of 155 atoms, cooled at 30 K/ps", "note": "6 cells have it, and the standard error is about 0.04.", "r²SCAN": 1.18, "HSE06": 1.06, "DD-PBE0": 0.7, "HISS": 0.7, "HSE06, relaxed": 1.0}, {"member": "In:Sn:Zn = 1:1:1, in cells of 150 atoms, cooled at 30 K/ps", "note": "6 cells have it, and the standard error is about 0.08.", "r²SCAN": 1.31, "HSE06": 1.21, "DD-PBE0": 0.88, "HISS": 0.85, "HSE06, relaxed": 1.15}, {"member": "In:Sn:Zn = 4:1:1, in cells of 150 atoms, cooled at 30 K/ps", "note": "6 cells have it, and the standard error is about 0.05.", "r²SCAN": 1.47, "HSE06": 1.36, "DD-PBE0": 1.06, "HISS": 0.98, "HSE06, relaxed": 1.32}, {"member": "In₂O₃, in cells of 150 atoms, cooled at 30 K/ps", "note": "6 cells have it, and the standard error is about 0.03.", "r²SCAN": 1.61, "HSE06": 1.52, "DD-PBE0": 1.26, "HISS": 1.13, "HSE06, relaxed": 1.48}], "agreement": {"margin": 0.11, "all methods": {"on_each_member's_sign": {"agree": 4, "disagree": 0}, "on_each_pair's_order": {"agree": 6, "disagree": 0}}, "HSE06 against r²SCAN": {"on_each_member's_sign": {"agree": 4, "disagree": 0}, "on_each_pair's_order": {"agree": 6, "disagree": 0}, "mean_difference": -0.105, "mean_absolute_difference_as_percent_of_the_mean_size": 7.5, "mean_absolute_difference_in_changes_between_members_as_percent_of_their_mean_size": 6.9}, "DD-PBE0 against r²SCAN": {"on_each_member's_sign": {"agree": 4, "disagree": 0}, "on_each_pair's_order": {"agree": 6, "disagree": 0}, "mean_difference": -0.417, "mean_absolute_difference_as_percent_of_the_mean_size": 30.0, "mean_absolute_difference_in_changes_between_members_as_percent_of_their_mean_size": 28.3}, "HISS against r²SCAN": {"on_each_member's_sign": {"agree": 4, "disagree": 0}, "on_each_pair's_order": {"agree": 6, "disagree": 0}, "mean_difference": -0.478, "mean_absolute_difference_as_percent_of_the_mean_size": 34.3, "mean_absolute_difference_in_changes_between_members_as_percent_of_their_mean_size": 6.2}, "HSE06, relaxed against r²SCAN": {"on_each_member's_sign": {"agree": 4, "disagree": 0}, "on_each_pair's_order": {"agree": 6, "disagree": 0}, "mean_difference": -0.155, "mean_absolute_difference_as_percent_of_the_mean_size": 11.1, "mean_absolute_difference_in_changes_between_members_as_percent_of_their_mean_size": 11.0}}}, {"quantity": "the mean over cells of the level (+1/−1) between a cell's lowest forms, with the lower of H⁻ and a hydroxyl beside two trapped electrons, from the conduction edge, in eV", "methods_and_checks": ["Plane-wave PAW DFT, in periodic amorphous cells of 52 to 72 metal atoms that a learned potential quenched and r²SCAN relaxed. r²SCAN found the structures, and the hybrids are single points there. DD-PBE0 has 1/ε∞ of exact exchange, and HISS is a double range-separated hybrid. \"HSE06, relaxed\" is no single point, but has each structure converged again in HSE06. The hybrids ran only at each cell's weightiest sites and saddles, of which there are mostly 10 to 25. The film wasn't annealed about the proton. At −1, H may be H⁻ on metal, or a hydroxyl beside two electrons that metals trap, which in In–Ga–Zn oxides is usually the lower. The methods share their cells, so they can agree on a difference that is only the cells' scatter, and the margin is only about one standard error of a difference. A formation energy has the Fermi level at the same method's conduction edge, with the atoms at rest, counts O from ½O₂ and H from ½H₂, and has Kumagai and Oba's correction for a charge's images, as the mean over the cell's converged structures at that charge. The level is the Fermi level at which the lowest forms that were found at the two charges tie, wherever they lie in the cell. It's counted from that edge, so one in the gap is negative. At −1, H was also searched throughout the cell as a hydroxyl beside two electrons that metals trap, mostly by drawing two metals together as the O between them made way, or by making room for a lone pair on any Sn, Sb or Ge. That search was at (¼, ¼, ¼), and passed over any form whose undoing left the glass itself lower. Each such form has its own correction for images. It had no hops, so how fast it arises is unknown. Nothing that this method gives for defects in this film has been checked against measurements. Against six measured amorphous oxides with Sn or Mg, HSE06's gaps were on average 31% too narrow, and HISS's and DD-PBE0's 12 and 15% off (root mean squares). What follows is of the same method in oxides of In, Ga and Zn alone. We found no measured thermodynamic level or formation energy of this defect in an amorphous film, so those and their trends with composition are unchecked. r²SCAN and HSE06 make H a shallow donor in crystalline ZnO, In₂O₃ and β-Ga₂O₃, as H or muonium is observed to be, while DD-PBE0 and HISS put its (+1/−1) level 0.3 eV under β-Ga₂O₃'s conduction edge. In dense amorphous InGaZnO₄ each method makes the lowest H⁺ stabler than the lowest H⁻ up to the conduction edge, in all eight cells, and in HSE06 no neutral atom was stable at any of 58 sites, as measured carriers and muons imply. A hydroxyl beside two trapped electrons, which was searched after that check, is stabler than the cell's lowest H⁺ at the edge in one of them in DD-PBE0 and HISS, and in none in r²SCAN or HSE06. With no bar set, H⁻'s filled level there (at the 50 or so sites where it stood out from the valence band) was on average 27% shallower in HSE06 than a measured state that grows with H but may be OH's, and 3 to 6% deeper in HISS and DD-PBE0. Five of hydrogen's harmonic wavenumbers in crystalline ZnO and In₂O₃ were 5.3% from measured ones in r²SCAN (root mean square, with the stretches' anharmonicity taken out), which just misses our bar of 5%. HSE06's gap of amorphous InGaZnO₄ is 21% under measured ones, and DD-PBE0's and HISS's are 8 to 9% over."], "members": [{"member": "Sn:Zn = 1:1, in cells of 155 atoms, cooled at 30 K/ps", "note": "6 cells have it, and the standard error is about 0.09. In 1 of those cells it rests on a trap that is shallow in r²SCAN, and half or more of such forms ionised in a larger cell of an In–Ga–Zn oxide.", "r²SCAN": 0.77, "HSE06": 0.59, "DD-PBE0": 0.24, "HISS": 0.26, "HSE06, relaxed": 0.54}, {"member": "In:Sn:Zn = 1:1:1, in cells of 150 atoms, cooled at 30 K/ps", "note": "6 cells have it, and the standard error is about 0.09. In 5 of those cells it rests on a trap that is shallow in r²SCAN, and half or more of such forms ionised in a larger cell of an In–Ga–Zn oxide.", "r²SCAN": 0.91, "HSE06": 0.75, "DD-PBE0": 0.43, "HISS": 0.46, "HSE06, relaxed": 0.7}, {"member": "In:Sn:Zn = 4:1:1, in cells of 150 atoms, cooled at 30 K/ps", "note": "6 cells have it, and the standard error is about 0.04. In 6 of those cells it rests on a trap that is shallow in r²SCAN, and half or more of such forms ionised in a larger cell of an In–Ga–Zn oxide.", "r²SCAN": 1.11, "HSE06": 0.99, "DD-PBE0": 0.7, "HISS": 0.7, "HSE06, relaxed": 0.95}, {"member": "In₂O₃, in cells of 150 atoms, cooled at 30 K/ps", "note": "6 cells have it, and the standard error is about 0.11. In 6 of those cells it rests on a trap that is shallow in r²SCAN, and half or more of such forms ionised in a larger cell of an In–Ga–Zn oxide.", "r²SCAN": 1.33, "HSE06": 1.19, "DD-PBE0": 0.93, "HISS": 0.85, "HSE06, relaxed": 1.13}], "agreement": {"margin": 0.16, "all methods": {"on_each_member's_sign": {"agree": 4, "disagree": 0}, "on_each_pair's_order": {"agree": 4, "disagree": 0, "too_close_to_tell": 2}}, "HSE06 against r²SCAN": {"on_each_member's_sign": {"agree": 4, "disagree": 0}, "on_each_pair's_order": {"agree": 5, "disagree": 0, "too_close_to_tell": 1}, "mean_difference": -0.15, "mean_absolute_difference_as_percent_of_the_mean_size": 14.6, "mean_absolute_difference_in_changes_between_members_as_percent_of_their_mean_size": 10.6}, "DD-PBE0 against r²SCAN": {"on_each_member's_sign": {"agree": 4, "disagree": 0}, "on_each_pair's_order": {"agree": 5, "disagree": 0, "too_close_to_tell": 1}, "mean_difference": -0.455, "mean_absolute_difference_as_percent_of_the_mean_size": 44.2, "mean_absolute_difference_in_changes_between_members_as_percent_of_their_mean_size": 24.5}, "HISS against r²SCAN": {"on_each_member's_sign": {"agree": 4, "disagree": 0}, "on_each_pair's_order": {"agree": 4, "disagree": 0, "too_close_to_tell": 2}, "mean_difference": -0.463, "mean_absolute_difference_as_percent_of_the_mean_size": 44.9, "mean_absolute_difference_in_changes_between_members_as_percent_of_their_mean_size": 17.6}, "HSE06, relaxed against r²SCAN": {"on_each_member's_sign": {"agree": 4, "disagree": 0}, "on_each_pair's_order": {"agree": 5, "disagree": 0, "too_close_to_tell": 1}, "mean_difference": -0.2, "mean_absolute_difference_as_percent_of_the_mean_size": 19.4, "mean_absolute_difference_in_changes_between_members_as_percent_of_their_mean_size": 11.7}}}, {"quantity": "the mean over cells of a cell's lowest formation energy at charge +1, with the Fermi level at the conduction edge, in eV", "methods_and_checks": ["Plane-wave PAW DFT, in periodic amorphous cells of 52 to 72 metal atoms that a learned potential quenched and r²SCAN relaxed. r²SCAN found the structures, and the hybrids are single points there. DD-PBE0 has 1/ε∞ of exact exchange, and HISS is a double range-separated hybrid. \"HSE06, relaxed\" is no single point, but has each structure converged again in HSE06. The hybrids ran only at each cell's weightiest sites and saddles, of which there are mostly 10 to 25. The film wasn't annealed about the proton. At −1, H may be H⁻ on metal, or a hydroxyl beside two electrons that metals trap, which in In–Ga–Zn oxides is usually the lower. The methods share their cells, so they can agree on a difference that is only the cells' scatter, and the margin is only about one standard error of a difference. A formation energy has the Fermi level at the same method's conduction edge, with the atoms at rest, counts O from ½O₂ and H from ½H₂, and has Kumagai and Oba's correction for a charge's images, as the mean over the cell's converged structures at that charge. The level is the Fermi level at which the lowest forms that were found at the two charges tie, wherever they lie in the cell. It's counted from that edge, so one in the gap is negative. Nothing that this method gives for defects in this film has been checked against measurements. Against six measured amorphous oxides with Sn or Mg, HSE06's gaps were on average 31% too narrow, and HISS's and DD-PBE0's 12 and 15% off (root mean squares). What follows is of the same method in oxides of In, Ga and Zn alone. We found no measured thermodynamic level or formation energy of this defect in an amorphous film, so those and their trends with composition are unchecked. r²SCAN and HSE06 make H a shallow donor in crystalline ZnO, In₂O₃ and β-Ga₂O₃, as H or muonium is observed to be, while DD-PBE0 and HISS put its (+1/−1) level 0.3 eV under β-Ga₂O₃'s conduction edge. In dense amorphous InGaZnO₄ each method makes the lowest H⁺ stabler than the lowest H⁻ up to the conduction edge, in all eight cells, and in HSE06 no neutral atom was stable at any of 58 sites, as measured carriers and muons imply. A hydroxyl beside two trapped electrons, which was searched after that check, is stabler than the cell's lowest H⁺ at the edge in one of them in DD-PBE0 and HISS, and in none in r²SCAN or HSE06. With no bar set, H⁻'s filled level there (at the 50 or so sites where it stood out from the valence band) was on average 27% shallower in HSE06 than a measured state that grows with H but may be OH's, and 3 to 6% deeper in HISS and DD-PBE0. Five of hydrogen's harmonic wavenumbers in crystalline ZnO and In₂O₃ were 5.3% from measured ones in r²SCAN (root mean square, with the stretches' anharmonicity taken out), which just misses our bar of 5%. HSE06's gap of amorphous InGaZnO₄ is 21% under measured ones, and DD-PBE0's and HISS's are 8 to 9% over."], "members": [{"member": "Sn:Zn = 1:1, in cells of 155 atoms, cooled at 30 K/ps", "note": "6 cells have it, and the standard error is about 0.04.", "r²SCAN": -1.38, "HSE06": -1.25, "DD-PBE0": -0.9, "HISS": -0.94, "HSE06, relaxed": -1.19}, {"member": "In:Sn:Zn = 1:1:1, in cells of 150 atoms, cooled at 30 K/ps", "note": "6 cells have it, and the standard error is about 0.06.", "r²SCAN": -1.58, "HSE06": -1.5, "DD-PBE0": -1.18, "HISS": -1.27, "HSE06, relaxed": -1.44}, {"member": "In:Sn:Zn = 4:1:1, in cells of 150 atoms, cooled at 30 K/ps", "note": "6 cells have it, and the standard error is about 0.06.", "r²SCAN": -1.67, "HSE06": -1.59, "DD-PBE0": -1.3, "HISS": -1.32, "HSE06, relaxed": -1.55}, {"member": "In₂O₃, in cells of 150 atoms, cooled at 30 K/ps", "note": "6 cells have it, and the standard error is about 0.04.", "r²SCAN": -1.79, "HSE06": -1.73, "DD-PBE0": -1.47, "HISS": -1.43, "HSE06, relaxed": -1.69}], "agreement": {"margin": 0.09, "all methods": {"on_each_member's_sign": {"agree": 4, "disagree": 0}, "on_each_pair's_order": {"agree": 5, "disagree": 0, "too_close_to_tell": 1}}, "HSE06 against r²SCAN": {"on_each_member's_sign": {"agree": 4, "disagree": 0}, "on_each_pair's_order": {"agree": 5, "disagree": 0, "too_close_to_tell": 1}, "mean_difference": 0.0875, "mean_absolute_difference_as_percent_of_the_mean_size": 5.5, "mean_absolute_difference_in_changes_between_members_as_percent_of_their_mean_size": 15.9}, "DD-PBE0 against r²SCAN": {"on_each_member's_sign": {"agree": 4, "disagree": 0}, "on_each_pair's_order": {"agree": 5, "disagree": 0, "too_close_to_tell": 1}, "mean_difference": 0.392, "mean_absolute_difference_as_percent_of_the_mean_size": 24.5, "mean_absolute_difference_in_changes_between_members_as_percent_of_their_mean_size": 38.6}, "HISS against r²SCAN": {"on_each_member's_sign": {"agree": 4, "disagree": 0}, "on_each_pair's_order": {"agree": 5, "disagree": 0, "too_close_to_tell": 1}, "mean_difference": 0.365, "mean_absolute_difference_as_percent_of_the_mean_size": 22.7, "mean_absolute_difference_in_changes_between_members_as_percent_of_their_mean_size": 30.3}, "HSE06, relaxed against r²SCAN": {"on_each_member's_sign": {"agree": 4, "disagree": 0}, "on_each_pair's_order": {"agree": 5, "disagree": 0, "too_close_to_tell": 1}, "mean_difference": 0.138, "mean_absolute_difference_as_percent_of_the_mean_size": 8.6, "mean_absolute_difference_in_changes_between_members_as_percent_of_their_mean_size": 22.0}}}, {"quantity": "the mean over cells of a cell's lowest formation energy at charge −1 as H⁻, with the Fermi level at the conduction edge, in eV", "methods_and_checks": ["Plane-wave PAW DFT, in periodic amorphous cells of 52 to 72 metal atoms that a learned potential quenched and r²SCAN relaxed. r²SCAN found the structures, and the hybrids are single points there. DD-PBE0 has 1/ε∞ of exact exchange, and HISS is a double range-separated hybrid. \"HSE06, relaxed\" is no single point, but has each structure converged again in HSE06. The hybrids ran only at each cell's weightiest sites and saddles, of which there are mostly 10 to 25. The film wasn't annealed about the proton. At −1, H may be H⁻ on metal, or a hydroxyl beside two electrons that metals trap, which in In–Ga–Zn oxides is usually the lower. The methods share their cells, so they can agree on a difference that is only the cells' scatter, and the margin is only about one standard error of a difference. A formation energy has the Fermi level at the same method's conduction edge, with the atoms at rest, counts O from ½O₂ and H from ½H₂, and has Kumagai and Oba's correction for a charge's images, as the mean over the cell's converged structures at that charge. The level is the Fermi level at which the lowest forms that were found at the two charges tie, wherever they lie in the cell. It's counted from that edge, so one in the gap is negative. Nothing that this method gives for defects in this film has been checked against measurements. Against six measured amorphous oxides with Sn or Mg, HSE06's gaps were on average 31% too narrow, and HISS's and DD-PBE0's 12 and 15% off (root mean squares). What follows is of the same method in oxides of In, Ga and Zn alone. We found no measured thermodynamic level or formation energy of this defect in an amorphous film, so those and their trends with composition are unchecked. r²SCAN and HSE06 make H a shallow donor in crystalline ZnO, In₂O₃ and β-Ga₂O₃, as H or muonium is observed to be, while DD-PBE0 and HISS put its (+1/−1) level 0.3 eV under β-Ga₂O₃'s conduction edge. In dense amorphous InGaZnO₄ each method makes the lowest H⁺ stabler than the lowest H⁻ up to the conduction edge, in all eight cells, and in HSE06 no neutral atom was stable at any of 58 sites, as measured carriers and muons imply. A hydroxyl beside two trapped electrons, which was searched after that check, is stabler than the cell's lowest H⁺ at the edge in one of them in DD-PBE0 and HISS, and in none in r²SCAN or HSE06. With no bar set, H⁻'s filled level there (at the 50 or so sites where it stood out from the valence band) was on average 27% shallower in HSE06 than a measured state that grows with H but may be OH's, and 3 to 6% deeper in HISS and DD-PBE0. Five of hydrogen's harmonic wavenumbers in crystalline ZnO and In₂O₃ were 5.3% from measured ones in r²SCAN (root mean square, with the stretches' anharmonicity taken out), which just misses our bar of 5%. HSE06's gap of amorphous InGaZnO₄ is 21% under measured ones, and DD-PBE0's and HISS's are 8 to 9% over."], "members": [{"member": "Sn:Zn = 1:1, in cells of 155 atoms, cooled at 30 K/ps", "note": "6 cells have it, and the standard error is about 0.07.", "r²SCAN": 0.98, "HSE06": 0.87, "DD-PBE0": 0.5, "HISS": 0.47, "HSE06, relaxed": 0.81}, {"member": "In:Sn:Zn = 1:1:1, in cells of 150 atoms, cooled at 30 K/ps", "note": "6 cells have it, and the standard error is about 0.13.", "r²SCAN": 1.05, "HSE06": 0.92, "DD-PBE0": 0.58, "HISS": 0.42, "HSE06, relaxed": 0.86}, {"member": "In:Sn:Zn = 4:1:1, in cells of 150 atoms, cooled at 30 K/ps", "note": "6 cells have it, and the standard error is about 0.08.", "r²SCAN": 1.27, "HSE06": 1.13, "DD-PBE0": 0.82, "HISS": 0.64, "HSE06, relaxed": 1.09}, {"member": "In₂O₃, in cells of 150 atoms, cooled at 30 K/ps", "note": "6 cells have it, and the standard error is about 0.10.", "r²SCAN": 1.42, "HSE06": 1.31, "DD-PBE0": 1.05, "HISS": 0.83, "HSE06, relaxed": 1.26}], "agreement": {"margin": 0.18, "all methods": {"on_each_member's_sign": {"agree": 4, "disagree": 0}, "on_each_pair's_order": {"agree": 3, "disagree": 0, "too_close_to_tell": 3}}, "HSE06 against r²SCAN": {"on_each_member's_sign": {"agree": 4, "disagree": 0}, "on_each_pair's_order": {"agree": 4, "disagree": 0, "too_close_to_tell": 2}, "mean_difference": -0.122, "mean_absolute_difference_as_percent_of_the_mean_size": 10.4, "mean_absolute_difference_in_changes_between_members_as_percent_of_their_mean_size": 7.1}, "DD-PBE0 against r²SCAN": {"on_each_member's_sign": {"agree": 4, "disagree": 0}, "on_each_pair's_order": {"agree": 4, "disagree": 0, "too_close_to_tell": 2}, "mean_difference": -0.443, "mean_absolute_difference_as_percent_of_the_mean_size": 37.5, "mean_absolute_difference_in_changes_between_members_as_percent_of_their_mean_size": 22.7}, "HISS against r²SCAN": {"on_each_member's_sign": {"agree": 4, "disagree": 0}, "on_each_pair's_order": {"agree": 3, "disagree": 0, "too_close_to_tell": 3}, "mean_difference": -0.59, "mean_absolute_difference_as_percent_of_the_mean_size": 50.0, "mean_absolute_difference_in_changes_between_members_as_percent_of_their_mean_size": 26.0}, "HSE06, relaxed against r²SCAN": {"on_each_member's_sign": {"agree": 4, "disagree": 0}, "on_each_pair's_order": {"agree": 4, "disagree": 0, "too_close_to_tell": 2}, "mean_difference": -0.175, "mean_absolute_difference_as_percent_of_the_mean_size": 14.8, "mean_absolute_difference_in_changes_between_members_as_percent_of_their_mean_size": 6.5}}}, {"quantity": "the mean over cells of the long-range barrier at charge +1, in eV", "methods_and_checks": ["Plane-wave PAW DFT, in periodic amorphous cells of 52 to 72 metal atoms that a learned potential quenched and r²SCAN relaxed. r²SCAN found the structures, and the hybrids are single points there. DD-PBE0 has 1/ε∞ of exact exchange, and HISS is a double range-separated hybrid. \"HSE06, relaxed\" is no single point, but has each structure converged again in HSE06. The hybrids ran only at each cell's weightiest sites and saddles, of which there are mostly 10 to 25. The film wasn't annealed about the proton. At −1, H may be H⁻ on metal, or a hydroxyl beside two electrons that metals trap, which in In–Ga–Zn oxides is usually the lower. The methods share their cells, so they can agree on a difference that is only the cells' scatter, and the margin is only about one standard error of a difference. D is the diffusivity of one defect of charge +1 on a cell's network of hops, and the barrier is that of the lowest way across it. D at the edge is for the Fermi level at the conduction edge, if the proton freely becomes the cell's lowest hydride or, where that was searched, its lowest hydroxyl beside two trapped electrons, which are assumed not to move. It counts H's own three modes in each. A hydride can in fact hop, which may raise it by several decades where the (+1/−1) level is in the gap, while a lower form at −1 would lower it. Nothing that this method gives for defects in this film has been checked against measurements. Against six measured amorphous oxides with Sn or Mg, HSE06's gaps were on average 31% too narrow, and HISS's and DD-PBE0's 12 and 15% off (root mean squares). What follows is of the same method in oxides of In, Ga and Zn alone. For H⁺ in crystalline In₂O₃, HSE06's diffusivity at 450 °C was 6 times the measured one, within our bar of 30 times, but its activation energy was 44% (0.21 eV) too high, which misses our bar of 25%. In amorphous InGaZnO₄, HSE06's diffusivity (a geometric mean of eight cells) was off from four measured ones by a factor of 12 (from the logarithms' root mean square), within the bar of 30, being about 12 times too low at 100 °C and 19 times too high at 400. Its activation energy was 54% (0.44 eV) over the slope through those four, which misses the bar of 25%, and the other methods' were 46 to 68% over. The search was widened after the first comparison, in which HSE06 had a factor of 14 and 61%. The four are from one study, by way of a later paper's figure, of films rich in H whose ratio we took to be 1:1:1, and don't lie on one line: deuterium's slope up to 200 °C is 0.89 eV, and H's from 300 °C is 1.29. In crystalline ZnO, where we set no bar as measured slopes disagree, HSE06's diffusivity at 300 °C was about 85 times two measured ones, which traps may lower. Models of films' anneals and transistors' drift that were built on like calculations have missed their tests against measurements."], "members": [{"member": "Sn:Zn = 1:1, in cells of 155 atoms, cooled at 30 K/ps", "note": "6 cells have it, and the standard error is about 0.05.", "r²SCAN": 1.2, "HSE06": 1.27, "DD-PBE0": 1.28, "HISS": 1.38, "HSE06, relaxed": 1.27}, {"member": "In:Sn:Zn = 1:1:1, in cells of 150 atoms, cooled at 30 K/ps", "note": "6 cells have it, and the standard error is about 0.08.", "r²SCAN": 1.34, "HSE06": 1.42, "DD-PBE0": 1.44, "HISS": 1.6, "HSE06, relaxed": 1.41}, {"member": "In:Sn:Zn = 4:1:1, in cells of 150 atoms, cooled at 30 K/ps", "note": "6 cells have it, and the standard error is about 0.06.", "r²SCAN": 1.25, "HSE06": 1.35, "DD-PBE0": 1.35, "HISS": 1.46, "HSE06, relaxed": 1.35}, {"member": "In₂O₃, in cells of 150 atoms, cooled at 30 K/ps", "note": "6 cells have it, and the standard error is about 0.04.", "r²SCAN": 1.33, "HSE06": 1.36, "DD-PBE0": 1.35, "HISS": 1.4, "HSE06, relaxed": 1.35}], "agreement": {"margin": 0.12, "all methods": {"on_each_member's_sign": {"agree": 4, "disagree": 0}, "on_each_pair's_order": {"agree": 1, "disagree": 0, "too_close_to_tell": 5}}, "HSE06 against r²SCAN": {"on_each_member's_sign": {"agree": 4, "disagree": 0}, "on_each_pair's_order": {"agree": 1, "disagree": 0, "too_close_to_tell": 5}, "mean_difference": 0.07, "mean_absolute_difference_as_percent_of_the_mean_size": 5.5, "mean_absolute_difference_in_changes_between_members_as_percent_of_their_mean_size": null}, "DD-PBE0 against r²SCAN": {"on_each_member's_sign": {"agree": 4, "disagree": 0}, "on_each_pair's_order": {"agree": 1, "disagree": 0, "too_close_to_tell": 5}, "mean_difference": 0.075, "mean_absolute_difference_as_percent_of_the_mean_size": 5.9, "mean_absolute_difference_in_changes_between_members_as_percent_of_their_mean_size": null}, "HISS against r²SCAN": {"on_each_member's_sign": {"agree": 4, "disagree": 0}, "on_each_pair's_order": {"agree": 1, "disagree": 0, "too_close_to_tell": 5}, "mean_difference": 0.18, "mean_absolute_difference_as_percent_of_the_mean_size": 14.1, "mean_absolute_difference_in_changes_between_members_as_percent_of_their_mean_size": null}, "HSE06, relaxed against r²SCAN": {"on_each_member's_sign": {"agree": 4, "disagree": 0}, "on_each_pair's_order": {"agree": 1, "disagree": 0, "too_close_to_tell": 5}, "mean_difference": 0.065, "mean_absolute_difference_as_percent_of_the_mean_size": 5.1, "mean_absolute_difference_in_changes_between_members_as_percent_of_their_mean_size": null}}}, {"quantity": "the mean over cells of the formation energy at charge +1 at the top of the lowest way of hops across a cell, with the Fermi level at the conduction edge, in eV", "methods_and_checks": ["Plane-wave PAW DFT, in periodic amorphous cells of 52 to 72 metal atoms that a learned potential quenched and r²SCAN relaxed. r²SCAN found the structures, and the hybrids are single points there. DD-PBE0 has 1/ε∞ of exact exchange, and HISS is a double range-separated hybrid. \"HSE06, relaxed\" is no single point, but has each structure converged again in HSE06. The hybrids ran only at each cell's weightiest sites and saddles, of which there are mostly 10 to 25. The film wasn't annealed about the proton. At −1, H may be H⁻ on metal, or a hydroxyl beside two electrons that metals trap, which in In–Ga–Zn oxides is usually the lower. The methods share their cells, so they can agree on a difference that is only the cells' scatter, and the margin is only about one standard error of a difference. A formation energy has the Fermi level at the same method's conduction edge, with the atoms at rest, counts O from ½O₂ and H from ½H₂, and has Kumagai and Oba's correction for a charge's images, as the mean over the cell's converged structures at that charge. The level is the Fermi level at which the lowest forms that were found at the two charges tie, wherever they lie in the cell. It's counted from that edge, so one in the gap is negative. Nothing that this method gives for defects in this film has been checked against measurements. Against six measured amorphous oxides with Sn or Mg, HSE06's gaps were on average 31% too narrow, and HISS's and DD-PBE0's 12 and 15% off (root mean squares). What follows is of the same method in oxides of In, Ga and Zn alone. For H⁺ in crystalline In₂O₃, HSE06's diffusivity at 450 °C was 6 times the measured one, within our bar of 30 times, but its activation energy was 44% (0.21 eV) too high, which misses our bar of 25%. In amorphous InGaZnO₄, HSE06's diffusivity (a geometric mean of eight cells) was off from four measured ones by a factor of 12 (from the logarithms' root mean square), within the bar of 30, being about 12 times too low at 100 °C and 19 times too high at 400. Its activation energy was 54% (0.44 eV) over the slope through those four, which misses the bar of 25%, and the other methods' were 46 to 68% over. The search was widened after the first comparison, in which HSE06 had a factor of 14 and 61%. The four are from one study, by way of a later paper's figure, of films rich in H whose ratio we took to be 1:1:1, and don't lie on one line: deuterium's slope up to 200 °C is 0.89 eV, and H's from 300 °C is 1.29. In crystalline ZnO, where we set no bar as measured slopes disagree, HSE06's diffusivity at 300 °C was about 85 times two measured ones, which traps may lower. Models of films' anneals and transistors' drift that were built on like calculations have missed their tests against measurements."], "members": [{"member": "Sn:Zn = 1:1, in cells of 155 atoms, cooled at 30 K/ps", "note": "6 cells have it, and the standard error is about 0.03.", "r²SCAN": -0.18, "HSE06": 0.02, "DD-PBE0": 0.37, "HISS": 0.44, "HSE06, relaxed": 0.08}, {"member": "In:Sn:Zn = 1:1:1, in cells of 150 atoms, cooled at 30 K/ps", "note": "6 cells have it, and the standard error is about 0.04.", "r²SCAN": -0.23, "HSE06": -0.07, "DD-PBE0": 0.25, "HISS": 0.33, "HSE06, relaxed": -0.04}, {"member": "In:Sn:Zn = 4:1:1, in cells of 150 atoms, cooled at 30 K/ps", "note": "6 cells have it, and the standard error is about 0.05.", "r²SCAN": -0.41, "HSE06": -0.24, "DD-PBE0": 0.06, "HISS": 0.13, "HSE06, relaxed": -0.2}, {"member": "In₂O₃, in cells of 150 atoms, cooled at 30 K/ps", "note": "6 cells have it, and the standard error is about 0.03.", "r²SCAN": -0.46, "HSE06": -0.38, "DD-PBE0": -0.12, "HISS": -0.03, "HSE06, relaxed": -0.34}], "agreement": {"margin": 0.08, "all methods": {"on_each_member's_sign": {"agree": 0, "disagree": 3, "too_close_to_tell": 1}, "on_each_pair's_order": {"agree": 4, "disagree": 0, "too_close_to_tell": 2}}, "HSE06 against r²SCAN": {"on_each_member's_sign": {"agree": 2, "disagree": 0, "too_close_to_tell": 2}, "on_each_pair's_order": {"agree": 4, "disagree": 0, "too_close_to_tell": 2}, "mean_difference": 0.152, "mean_absolute_difference_as_percent_of_the_mean_size": 47.7, "mean_absolute_difference_in_changes_between_members_as_percent_of_their_mean_size": 36.3}, "DD-PBE0 against r²SCAN": {"on_each_member's_sign": {"agree": 1, "disagree": 2, "too_close_to_tell": 1}, "on_each_pair's_order": {"agree": 4, "disagree": 0, "too_close_to_tell": 2}, "mean_difference": 0.46, "mean_absolute_difference_as_percent_of_the_mean_size": 143.8, "mean_absolute_difference_in_changes_between_members_as_percent_of_their_mean_size": 62.7}, "HISS against r²SCAN": {"on_each_member's_sign": {"agree": 0, "disagree": 3, "too_close_to_tell": 1}, "on_each_pair's_order": {"agree": 4, "disagree": 0, "too_close_to_tell": 2}, "mean_difference": 0.538, "mean_absolute_difference_as_percent_of_the_mean_size": 168.0, "mean_absolute_difference_in_changes_between_members_as_percent_of_their_mean_size": 57.8}, "HSE06, relaxed against r²SCAN": {"on_each_member's_sign": {"agree": 2, "disagree": 0, "too_close_to_tell": 2}, "on_each_pair's_order": {"agree": 4, "disagree": 0, "too_close_to_tell": 2}, "mean_difference": 0.195, "mean_absolute_difference_as_percent_of_the_mean_size": 60.9, "mean_absolute_difference_in_changes_between_members_as_percent_of_their_mean_size": 43.1}}}, {"quantity": "the mean over cells of log10 of D, in cm²/s, at 300 °C", "methods_and_checks": ["Plane-wave PAW DFT, in periodic amorphous cells of 52 to 72 metal atoms that a learned potential quenched and r²SCAN relaxed. r²SCAN found the structures, and the hybrids are single points there. DD-PBE0 has 1/ε∞ of exact exchange, and HISS is a double range-separated hybrid. \"HSE06, relaxed\" is no single point, but has each structure converged again in HSE06. The hybrids ran only at each cell's weightiest sites and saddles, of which there are mostly 10 to 25. The film wasn't annealed about the proton. At −1, H may be H⁻ on metal, or a hydroxyl beside two electrons that metals trap, which in In–Ga–Zn oxides is usually the lower. The methods share their cells, so they can agree on a difference that is only the cells' scatter, and the margin is only about one standard error of a difference. D is the diffusivity of one defect of charge +1 on a cell's network of hops, and the barrier is that of the lowest way across it. D at the edge is for the Fermi level at the conduction edge, if the proton freely becomes the cell's lowest hydride or, where that was searched, its lowest hydroxyl beside two trapped electrons, which are assumed not to move. It counts H's own three modes in each. A hydride can in fact hop, which may raise it by several decades where the (+1/−1) level is in the gap, while a lower form at −1 would lower it. Nothing that this method gives for defects in this film has been checked against measurements. Against six measured amorphous oxides with Sn or Mg, HSE06's gaps were on average 31% too narrow, and HISS's and DD-PBE0's 12 and 15% off (root mean squares). What follows is of the same method in oxides of In, Ga and Zn alone. For H⁺ in crystalline In₂O₃, HSE06's diffusivity at 450 °C was 6 times the measured one, within our bar of 30 times, but its activation energy was 44% (0.21 eV) too high, which misses our bar of 25%. In amorphous InGaZnO₄, HSE06's diffusivity (a geometric mean of eight cells) was off from four measured ones by a factor of 12 (from the logarithms' root mean square), within the bar of 30, being about 12 times too low at 100 °C and 19 times too high at 400. Its activation energy was 54% (0.44 eV) over the slope through those four, which misses the bar of 25%, and the other methods' were 46 to 68% over. The search was widened after the first comparison, in which HSE06 had a factor of 14 and 61%. The four are from one study, by way of a later paper's figure, of films rich in H whose ratio we took to be 1:1:1, and don't lie on one line: deuterium's slope up to 200 °C is 0.89 eV, and H's from 300 °C is 1.29. In crystalline ZnO, where we set no bar as measured slopes disagree, HSE06's diffusivity at 300 °C was about 85 times two measured ones, which traps may lower. Models of films' anneals and transistors' drift that were built on like calculations have missed their tests against measurements."], "members": [{"member": "Sn:Zn = 1:1, in cells of 155 atoms, cooled at 30 K/ps", "note": "6 cells have it, and the standard error is about 0.3.", "r²SCAN": -11.7, "HSE06": -12.0, "DD-PBE0": -12.0, "HISS": -12.6, "HSE06, relaxed": -11.9}, {"member": "In:Sn:Zn = 1:1:1, in cells of 150 atoms, cooled at 30 K/ps", "note": "6 cells have it, and the standard error is about 0.4.", "r²SCAN": -12.8, "HSE06": -13.2, "DD-PBE0": -13.3, "HISS": -14.4, "HSE06, relaxed": -13.2}, {"member": "In:Sn:Zn = 4:1:1, in cells of 150 atoms, cooled at 30 K/ps", "note": "6 cells have it, and the standard error is about 0.4.", "r²SCAN": -11.5, "HSE06": -11.8, "DD-PBE0": -11.8, "HISS": -12.9, "HSE06, relaxed": -11.8}, {"member": "In₂O₃, in cells of 150 atoms, cooled at 30 K/ps", "note": "6 cells have it, and the standard error is about 0.4.", "r²SCAN": -12.6, "HSE06": -12.5, "DD-PBE0": -12.5, "HISS": -12.9, "HSE06, relaxed": -12.3}], "agreement": {"margin": 0.64, "all methods": {"on_each_member's_sign": {"agree": 4, "disagree": 0}, "on_each_pair's_order": {"agree": 2, "disagree": 0, "too_close_to_tell": 4}}, "HSE06 against r²SCAN": {"on_each_member's_sign": {"agree": 4, "disagree": 0}, "on_each_pair's_order": {"agree": 3, "disagree": 0, "too_close_to_tell": 3}, "mean_difference": -0.225, "mean_absolute_difference_as_percent_of_the_mean_size": 2.3, "mean_absolute_difference_in_changes_between_members_as_percent_of_their_mean_size": 31.2}, "DD-PBE0 against r²SCAN": {"on_each_member's_sign": {"agree": 4, "disagree": 0}, "on_each_pair's_order": {"agree": 3, "disagree": 0, "too_close_to_tell": 3}, "mean_difference": -0.25, "mean_absolute_difference_as_percent_of_the_mean_size": 2.5, "mean_absolute_difference_in_changes_between_members_as_percent_of_their_mean_size": 37.5}, "HISS against r²SCAN": {"on_each_member's_sign": {"agree": 4, "disagree": 0}, "on_each_pair's_order": {"agree": 2, "disagree": 0, "too_close_to_tell": 4}, "mean_difference": -1.05, "mean_absolute_difference_as_percent_of_the_mean_size": 8.6, "mean_absolute_difference_in_changes_between_members_as_percent_of_their_mean_size": 91.7}, "HSE06, relaxed against r²SCAN": {"on_each_member's_sign": {"agree": 4, "disagree": 0}, "on_each_pair's_order": {"agree": 2, "disagree": 0, "too_close_to_tell": 4}, "mean_difference": -0.15, "mean_absolute_difference_as_percent_of_the_mean_size": 2.5, "mean_absolute_difference_in_changes_between_members_as_percent_of_their_mean_size": 45.8}}}, {"quantity": "the mean over cells of log10 of D at the edge, in cm²/s, at 300 °C", "methods_and_checks": ["Plane-wave PAW DFT, in periodic amorphous cells of 52 to 72 metal atoms that a learned potential quenched and r²SCAN relaxed. r²SCAN found the structures, and the hybrids are single points there. DD-PBE0 has 1/ε∞ of exact exchange, and HISS is a double range-separated hybrid. \"HSE06, relaxed\" is no single point, but has each structure converged again in HSE06. The hybrids ran only at each cell's weightiest sites and saddles, of which there are mostly 10 to 25. The film wasn't annealed about the proton. At −1, H may be H⁻ on metal, or a hydroxyl beside two electrons that metals trap, which in In–Ga–Zn oxides is usually the lower. The methods share their cells, so they can agree on a difference that is only the cells' scatter, and the margin is only about one standard error of a difference. D is the diffusivity of one defect of charge +1 on a cell's network of hops, and the barrier is that of the lowest way across it. D at the edge is for the Fermi level at the conduction edge, if the proton freely becomes the cell's lowest hydride or, where that was searched, its lowest hydroxyl beside two trapped electrons, which are assumed not to move. It counts H's own three modes in each. A hydride can in fact hop, which may raise it by several decades where the (+1/−1) level is in the gap, while a lower form at −1 would lower it. Nothing that this method gives for defects in this film has been checked against measurements. Against six measured amorphous oxides with Sn or Mg, HSE06's gaps were on average 31% too narrow, and HISS's and DD-PBE0's 12 and 15% off (root mean squares). What follows is of the same method in oxides of In, Ga and Zn alone. For H⁺ in crystalline In₂O₃, HSE06's diffusivity at 450 °C was 6 times the measured one, within our bar of 30 times, but its activation energy was 44% (0.21 eV) too high, which misses our bar of 25%. In amorphous InGaZnO₄, HSE06's diffusivity (a geometric mean of eight cells) was off from four measured ones by a factor of 12 (from the logarithms' root mean square), within the bar of 30, being about 12 times too low at 100 °C and 19 times too high at 400. Its activation energy was 54% (0.44 eV) over the slope through those four, which misses the bar of 25%, and the other methods' were 46 to 68% over. The search was widened after the first comparison, in which HSE06 had a factor of 14 and 61%. The four are from one study, by way of a later paper's figure, of films rich in H whose ratio we took to be 1:1:1, and don't lie on one line: deuterium's slope up to 200 °C is 0.89 eV, and H's from 300 °C is 1.29. In crystalline ZnO, where we set no bar as measured slopes disagree, HSE06's diffusivity at 300 °C was about 85 times two measured ones, which traps may lower. Models of films' anneals and transistors' drift that were built on like calculations have missed their tests against measurements."], "members": [{"member": "Sn:Zn = 1:1, in cells of 155 atoms, cooled at 30 K/ps", "note": "6 cells have it, and the standard error is about 0.3.", "r²SCAN": -11.7, "HSE06": -12.0, "DD-PBE0": -12.1, "HISS": -12.8, "HSE06, relaxed": -11.9}, {"member": "In:Sn:Zn = 1:1:1, in cells of 150 atoms, cooled at 30 K/ps", "note": "6 cells have it, and the standard error is about 0.4.", "r²SCAN": -12.8, "HSE06": -13.2, "DD-PBE0": -13.3, "HISS": -14.4, "HSE06, relaxed": -13.2}, {"member": "In:Sn:Zn = 4:1:1, in cells of 150 atoms, cooled at 30 K/ps", "note": "6 cells have it, and the standard error is about 0.4.", "r²SCAN": -11.5, "HSE06": -11.8, "DD-PBE0": -11.8, "HISS": -12.9, "HSE06, relaxed": -11.8}, {"member": "In₂O₃, in cells of 150 atoms, cooled at 30 K/ps", "note": "6 cells have it, and the standard error is about 0.4.", "r²SCAN": -12.6, "HSE06": -12.5, "DD-PBE0": -12.5, "HISS": -12.9, "HSE06, relaxed": -12.3}], "agreement": {"margin": 0.64, "all methods": {"on_each_member's_sign": {"agree": 4, "disagree": 0}, "on_each_pair's_order": {"agree": 2, "disagree": 0, "too_close_to_tell": 4}}, "HSE06 against r²SCAN": {"on_each_member's_sign": {"agree": 4, "disagree": 0}, "on_each_pair's_order": {"agree": 3, "disagree": 0, "too_close_to_tell": 3}, "mean_difference": -0.225, "mean_absolute_difference_as_percent_of_the_mean_size": 2.3, "mean_absolute_difference_in_changes_between_members_as_percent_of_their_mean_size": 31.2}, "DD-PBE0 against r²SCAN": {"on_each_member's_sign": {"agree": 4, "disagree": 0}, "on_each_pair's_order": {"agree": 3, "disagree": 0, "too_close_to_tell": 3}, "mean_difference": -0.275, "mean_absolute_difference_as_percent_of_the_mean_size": 2.7, "mean_absolute_difference_in_changes_between_members_as_percent_of_their_mean_size": 39.6}, "HISS against r²SCAN": {"on_each_member's_sign": {"agree": 4, "disagree": 0}, "on_each_pair's_order": {"agree": 2, "disagree": 0, "too_close_to_tell": 4}, "mean_difference": -1.1, "mean_absolute_difference_as_percent_of_the_mean_size": 9.1, "mean_absolute_difference_in_changes_between_members_as_percent_of_their_mean_size": 87.5}, "HSE06, relaxed against r²SCAN": {"on_each_member's_sign": {"agree": 4, "disagree": 0}, "on_each_pair's_order": {"agree": 2, "disagree": 0, "too_close_to_tell": 4}, "mean_difference": -0.15, "mean_absolute_difference_as_percent_of_the_mean_size": 2.5, "mean_absolute_difference_in_changes_between_members_as_percent_of_their_mean_size": 45.8}}}]}